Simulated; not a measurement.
{"formula": "Rb4AgI2Br", "space_group": "P2/m", "property": "relaxed structure and formation energy", "method": {"name": "r²SCAN+rVV10", "program": "dft"}, "notes": ["A learned potential took the relaxation's first steps, and DFT finished it. No distortion of lower symmetry was looked for, except any that an order of spins or orbitals brings, so the crystal may be unstable against one.", "The values with spin–orbit coupling rest on a further run, with no atom moved. All the others leave it out.", "The hull is built from a list of measured and predicted phases of these elements, in the same method. Most of those were relaxed by a learned potential and then loosely by DFT, which in a few left the potential's cell as it was.", "In our tests the cohesive energies of 22 transition metals missed by 0.4 eV per atom on average, and a compound carries its elements' errors in proportion.", "A label such as Rb1 counts that element's sites, in the structure's order.", "The formation energy is relative to bcc Rb, fcc Ag, solid I₂ and solid Br₂.", "Our list of phases has no other structure of this formula, so none was compared.", "r²SCAN+rVV10 puts Cu's and Ag's filled d levels too high, so such a compound's gap is typically 1 to 2 eV too narrow, and can close."], "values": {"formation_energy_eV_per_atom": -1.269, "energy_above_hull_meV_per_atom": 83, "cohesive_energy_eV_per_atom": 2.63, "band_gap_eV": 2.32, "gap_is_direct": true, "least_direct_gap_eV": 2.32, "density_g_per_cm3": 3.57, "volume_Å3_per_atom": 45.62, "magnetic_order": "none", "formation_energy_with_spin_orbit_eV_per_atom": -1.26, "band_gap_with_spin_orbit_eV": 2.32, "least_direct_gap_with_spin_orbit_eV": 2.32, "dimensions_of_bonding": 3, "is_polar": false, "nearest_neighbours_Å": {"Rb–Br": 3.48, "Rb–Ag": 3.54, "Rb–I": 3.6}, "neighbours": {"Rb1": "2 Br at 3.49 Å, 1 Ag at 3.54 Å and 3 I (1 at 3.61 and 2 at 3.66 Å)", "Rb2": "1 Br at 3.48 Å, 2 Ag at 3.55 Å and 3 I (2 at 3.60 and 1 at 3.66 Å) [RbBrI₃, with angles of 88, 89, 91 and 179°]", "Ag": "6 Rb (2 at 3.54 and 4 at 3.55 Å) [octahedron]", "I1": "6 Rb at 3.66 Å", "I2": "6 Rb (4 at 3.60 and 2 at 3.61 Å)", "Br": "6 Rb (2 at 3.48 and 4 at 3.49 Å)"}, "lowest_mixture_of_other_formulas": [{"formula": "RbI", "space_group": "Fm-3m", "share_of_atoms": 0.5, "formation_energy_eV_per_atom": -1.71, "structure_is_from": "the Materials Project"}, {"formula": "RbBr", "space_group": "Pm-3m", "share_of_atoms": 0.25, "formation_energy_eV_per_atom": -1.985, "structure_is_from": "the Materials Project"}, {"formula": "Ag", "share_of_atoms": 0.125}, {"formula": "Rb", "share_of_atoms": 0.125}], "energy_above_that_mixture_meV_per_atom": 83}, "structure": {"cell": {"a": 8.751, "b": 5.036, "c": 8.772, "beta": 109.28}, "sites": [["Rb", "2m", 0.2357, 0, 0.7403], ["Rb", "2n", 0.2398, 0.5, 0.2522], ["Ag", "1a", 0, 0, 0], ["I", "1e", 0.5, 0.5, 0], ["I", "1g", 0.5, 0, 0.5], ["Br", "1f", 0, 0.5, 0.5]], "relaxed_in": "r²SCAN+rVV10", "before_relaxation": {"source": "a calculated one from the Alexandria database", "space_group": "P2/m", "cell": {"a": 8.986, "b": 5.175, "c": 9.014, "beta": 109.3}, "sites": [["Rb", "2m", 0.2385, 0, 0.7404], ["Rb", "2n", 0.2426, 0.5, 0.2545], ["Ag", "1a", 0, 0, 0], ["I", "1e", 0.5, 0.5, 0], ["I", "1g", 0.5, 0, 0.5], ["Br", "1f", 0, 0.5, 0.5]]}}, "notes_on_the_results": {"notes": ["The RbBr in the mixture lies 3 meV per atom below its usual form, which is in space group Fm-3m (COD 9009737).", "No moments survive from a start with parallel spins.", "The band gap is direct, at the zone-boundary point k = (0, 0.5, 0). Here k is in the reciprocal axes of the conventional cell."], "on_the_method": {"known_error": "On compounds with a large volume per atom in our tests, it missed measured formation enthalpies by 0.06 eV per atom and volumes by 1.7% on average. Its competing phases and elements may have used any of our builds. Put on one zero, their energies agreed within 0.13 meV per atom in nine of ten, but about one magnetic run in fifty ended in another state."}}, "run_times": {"relaxation_and_ground_state": ["The learned potential PET-MAD, first guess at the structure, which DFT may not use (8 atoms): 11 s on 4 vCPUs (Intel Xeon).", "r²SCAN+rVV10 single point, 2 runs (8 atoms): 9 s (16 k-points) and 14 s (32 k-points, spin-polarised) on 4 vCPUs (Intel Xeon).", "r²SCAN+rVV10 relaxation, 2 runs (8 atoms): 12 s (32 k-points, 5 steps) and 12 s (120 k-points, 2 steps) on 16 vCPUs (Intel Xeon).", "r²SCAN+rVV10 single point with band energies (8 atoms, 32 k-points, bands at 48 k-points): 10 s on 16 vCPUs (Intel Xeon).", "r²SCAN+rVV10 single point with band energies (8 atoms, 32 k-points, bands at 5 k-points): 11 s on 4 vCPUs (Intel Xeon).", "r²SCAN+rVV10+SOC single point with band energies (8 atoms, 16 k-points, bands at 10 k-points): 14 s on 16 vCPUs (Intel Xeon).", "Together these used 16 vCPU-minutes."]}}